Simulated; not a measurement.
{"material": "amorphous Ga₀.₉Zn₀.₁O₁.₄₅ on InGaAs₂", "family": "amorphous insulators on silicon, germanium and other cubic channels", "design": {"channel": "InGaAs2", "host": "Ga", "guest": "Zn", "share": 0.1, "nitrogen": 0}, "what": "one cell of amorphous Ga₀.₉Zn₀.₁O₁.₄₅", "formula": "Ga46Zn5O74", "method": "Quenched from the melt with the learned potential PET-MAD, which also gave the vibrations, and relaxed with its cell in r²SCAN (our DFT code). The gap with vibrations is from one snapshot, so its difference from the gap at rest is noisy. A gap is at Γ. It passes over one filled level for every 20 anions, and up to as many empty ones that are spread over fewer than ten atoms. The optical permittivity is from r²SCAN in VASP.", "check_against_measurements": {"summary": "This method failed its check, against internal photoemission from one group on 12 channels and photoemission from seven groups on silicon. Between channels, a change in the insulator's conduction edge over the channel's valence edge was 0.68 eV off (root mean square), where 0.5 was allowed and predicting no change gives 0.70. A change of insulator was 0.69 eV off for electrons, against 0.64, and 0.87 for holes, against 0.92. Without silica, both were about twice as far off as predicting no change. Against internal photoemission, the conduction edges of insulators other than silica lay 0.5 eV too low on silicon, on average, and 0.5 eV too high on germanium. Barriers for holes were 0.7 eV too high on average, and Al₂O₃'s and HfO₂'s on silicon 0.9 to 2.3 eV too high. Nine of the alloy channels weren't compared, SiGe among them. The channel's gap, which the barrier for electrons subtracts, is unchecked, as are the density, the permittivity and the bonds.", "properties": {}}, "caveats": ["By our own rule, a cell is partly crystallised if its cations' strongest Bragg peak is over half a perfect crystal's. Glassy ones have 0.15 to 0.4 of it, and some lie between.", "The hybrid's gaps of these glasses can miss those of real films by about 2 eV either way. Silica's is 9.9 eV against a measured 8.9 (Afanas'ev and Stesmans, 2000)."], "quench_ps": 14.7, "partly_crystallised": false, "density_g_cm3": 5.127, "optical_permittivity_zz": 3.495, "gap_ev": {"r2scan": 2.476, "hse06": 3.625, "dielectric_dependent_pbe0": 4.719, "dielectric_dependent_pbe0_with_vibrations": 4.56}, "cations": {"Ga": {"anions_around": 4.522, "median_bond_angstrom": 1.893}, "Zn": {"anions_around": 4.0, "median_bond_angstrom": 1.991}}, "largest_force_left_ev_angstrom": 0.026, "structure_from_learned_potential": {"lattice_angstrom": [[11.499, 0.0, 0.0], [0.0, 11.499, 0.0], [0.0, 0.0, 11.499]], "sites_fractional": [["O", 0.2579, 0.4979, 0.4757], ["O", 0.9667, 0.2785, 0.1726], ["O", 0.802, 0.4931, 0.5328], ["O", 0.0396, 0.7144, 0.1673], ["Ga", 0.5417, 0.2024, 0.7339], ["Ga", 0.6212, 0.5889, 0.4796], ["Ga", 0.7111, 0.7944, 0.349], ["Ga", 0.5664, 0.8268, 0.0931], ["O", 0.8074, 0.091, 0.2302], ["O", 0.9842, 0.6994, 0.4254], ["Ga", 0.3025, 0.077, 0.651], ["Ga", 0.15, 0.1049, 0.8415], ["Ga", 0.9038, 0.9771, 0.9307], ["O", 0.8645, 0.0459, 0.5646], ["O", 0.6346, 0.9524, 0.3158], ["O", 0.3751, 0.2818, 0.475], ["O", 0.2696, 0.1973, 0.7566], ["Ga", 0.738, 0.5872, 0.1917], ["Ga", 0.1297, 0.8299, 0.8764], ["Ga", 0.2959, 0.8134, 0.6832], ["O", 0.0149, 0.7165, 0.914], ["Ga", 0.7461, 0.8492, 0.7202], ["Ga", 0.9851, 0.2361, 0.6466], ["Ga", 0.8766, 0.1432, 0.4316], ["O", 0.5141, 0.7111, 0.0046], ["Ga", 0.1239, 0.0002, 0.4189], ["Ga", 0.2141, 0.2572, 0.5011], ["Ga", 0.3037, 0.4494, 0.117], ["O", 0.4471, 0.5806, 0.8418], ["O", 0.6546, 0.7578, 0.4944], ["O", 0.4581, 0.9592, 0.9253], ["O", 0.6533, 0.5015, 0.8821], ["O", 0.4432, 0.432, 0.027], ["Ga", 0.5605, 0.0743, 0.9886], ["O", 0.2355, 0.0923, 0.5029], ["Zn", 0.114, 0.4816, 0.5796], ["O", 0.132, 0.8993, 0.299], ["O", 0.4196, 0.8635, 0.4178], ["Ga", 0.5437, 0.553, 0.9961], ["Zn", 0.5201, 0.7258, 0.8267], ["O", 0.6628, 0.2322, 0.6354], ["O", 0.8588, 0.2167, 0.7494], ["O", 0.2151, 0.8288, 0.0285], ["Ga", 0.5379, 0.3452, 0.1305], ["Ga", 0.2052, 0.7074, 0.1424], ["Ga", 0.323, 0.3492, 0.7568], ["Ga", 0.7772, 0.5641, 0.675], ["O", 0.2629, 0.6715, 0.2859], ["Ga", 0.0073, 0.8023, 0.3034], ["O", 0.2446, 0.7368, 0.8116], ["O", 0.4559, 0.8294, 0.6894], ["O", 0.8784, 0.5257, 0.7946], ["O", 0.74, 0.6189, 0.3554], ["O", 0.0572, 0.2403, 0.8864], ["O", 0.8827, 0.5117, 0.2392], ["O", 0.8103, 0.3353, 0.9909], ["O", 0.6569, 0.9635, 0.6432], ["O", 0.8527, 0.8553, 0.2909], ["Ga", 0.7852, 0.9439, 0.17], ["O", 0.8114, 0.6177, 0.0412], ["Ga", 0.1662, 0.468, 0.3516], ["Ga", 0.3293, 0.9366, 0.0216], ["Ga", 0.9328, 0.7205, 0.0492], ["O", 0.4027, 0.4436, 0.6523], ["O", 0.8289, 0.7195, 0.6881], ["O", 0.0276, 0.4678, 0.4285], ["O", 0.8895, 0.2776, 0.5255], ["Ga", 0.3424, 0.7136, 0.4148], ["O", 0.2623, 0.1439, 0.2123], ["O", 0.6197, 0.5717, 0.6559], ["O", 0.4804, 0.3235, 0.8114], ["O", 0.872, 0.8734, 0.0479], ["O", 0.4282, 0.9032, 0.1528], ["O", 0.2433, 0.7537, 0.5435], ["Ga", 0.4685, 0.9583, 0.3], ["O", 0.5904, 0.4234, 0.4678], ["O", 0.6617, 0.2463, 0.1715], ["O", 0.62, 0.1006, 0.8384], ["Ga", 0.896, 0.237, 0.8996], ["Ga", 0.5335, 0.9587, 0.7723], ["O", 0.2537, 0.0737, 0.9726], ["O", 0.0225, 0.1176, 0.3749], ["Ga", 0.9956, 0.438, 0.1536], ["O", 0.8502, 0.9661, 0.7759], ["O", 0.6499, 0.9678, 0.0737], ["O", 0.1229, 0.3185, 0.6163], ["O", 0.6673, 0.7509, 0.1942], ["Zn", 0.2845, 0.5928, 0.8828], ["Ga", 0.3587, 0.2317, 0.316], ["Ga", 0.984, 0.9654, 0.658], ["O", 0.6247, 0.4934, 0.1324], ["Ga", 0.7221, 0.3326, 0.5133], ["Ga", 0.6482, 0.1284, 0.292], ["Ga", 0.8203, 0.2225, 0.1269], ["Ga", 0.1209, 0.3805, 0.934], ["O", 0.0629, 0.1005, 0.6939], ["O", 0.266, 0.5914, 0.0487], ["O", 0.4602, 0.0765, 0.6722], ["Ga", 0.5327, 0.476, 0.7563], ["Ga", 0.0772, 0.7478, 0.5549], ["O", 0.2151, 0.4465, 0.8233], ["O", 0.7266, 0.2026, 0.4086], ["Ga", 0.7581, 0.101, 0.6747], ["O", 0.483, 0.1195, 0.3114], ["O", 0.2325, 0.3242, 0.0369], ["O", 0.0408, 0.8224, 0.7193], ["Zn", 0.5395, 0.8672, 0.5408], ["O", 0.1495, 0.4707, 0.1971], ["Ga", 0.8969, 0.5547, 0.4026], ["Ga", 0.3114, 0.1886, 0.065], ["O", 0.1885, 0.3007, 0.3513], ["O", 0.0547, 0.6148, 0.6463], ["O", 0.0043, 0.4674, 0.9962], ["Ga", 0.4176, 0.4452, 0.4915], ["O", 0.2445, 0.9575, 0.7355], ["O", 0.6387, 0.8391, 0.8344], ["Ga", 0.9687, 0.6709, 0.7672], ["Ga", 0.8083, 0.4894, 0.9383], ["Zn", 0.098, 0.2009, 0.2449], ["O", 0.4729, 0.1906, 0.0545], ["O", 0.0465, 0.9057, 0.5204], ["O", 0.0609, 0.9762, 0.9016], ["O", 0.8555, 0.1147, 0.9952], ["O", 0.4595, 0.6049, 0.4487], ["O", 0.4032, 0.3624, 0.2303]]}, "structure_after_r2scan": {"lattice_angstrom": [[11.217, 0.109, -0.05], [0.109, 11.517, 0.079], [-0.05, 0.079, 11.83]], "sites_fractional": [["O", 0.2549, 0.4983, 0.4707], ["O", 0.9671, 0.2795, 0.172], ["O", 0.8019, 0.531, 0.5297], ["O", 0.0482, 0.7209, 0.1633], ["Ga", 0.5315, 0.1988, 0.7358], ["Ga", 0.6354, 0.5866, 0.4831], ["Ga", 0.7102, 0.7909, 0.3424], ["Ga", 0.5634, 0.8251, 0.0856], ["O", 0.8066, 0.0857, 0.2164], ["O", 0.9952, 0.6989, 0.4163], ["Ga", 0.2867, 0.0746, 0.6615], ["Ga", 0.1449, 0.1141, 0.8524], ["Ga", 0.9032, 0.9793, 0.9339], ["O", 0.8691, 0.0543, 0.5788], ["O", 0.6369, 0.9479, 0.3036], ["O", 0.3791, 0.2838, 0.4715], ["O", 0.2674, 0.1974, 0.7651], ["Ga", 0.7395, 0.5923, 0.1848], ["Ga", 0.1354, 0.8326, 0.8701], ["Ga", 0.2964, 0.8045, 0.6795], ["O", 0.0214, 0.7163, 0.9125], ["Ga", 0.7469, 0.8498, 0.7318], ["Ga", 0.9792, 0.2369, 0.6486], ["Ga", 0.8764, 0.143, 0.4448], ["O", 0.5094, 0.7096, 0.0015], ["Ga", 0.1224, 0.9984, 0.4262], ["Ga", 0.2172, 0.2554, 0.5023], ["Ga", 0.3027, 0.4493, 0.1185], ["O", 0.4458, 0.5769, 0.8418], ["O", 0.6606, 0.7579, 0.4874], ["O", 0.4528, 0.9624, 0.9209], ["O", 0.6578, 0.5047, 0.8829], ["O", 0.4433, 0.4305, 0.0272], ["Ga", 0.5604, 0.0724, 0.981], ["O", 0.2312, 0.0914, 0.5121], ["Zn", 0.108, 0.4826, 0.5743], ["O", 0.1364, 0.9033, 0.3076], ["O", 0.4246, 0.8646, 0.4142], ["Ga", 0.5442, 0.5512, 0.9925], ["Zn", 0.5182, 0.7225, 0.8282], ["O", 0.6516, 0.2192, 0.635], ["O", 0.8522, 0.2216, 0.7499], ["O", 0.2198, 0.8278, 0.0205], ["Ga", 0.5425, 0.3495, 0.1311], ["Ga", 0.2158, 0.7111, 0.1378], ["Ga", 0.3185, 0.3505, 0.7588], ["Ga", 0.782, 0.5674, 0.6784], ["O", 0.2829, 0.6824, 0.2756], ["Ga", 0.0144, 0.8026, 0.2963], ["O", 0.2471, 0.7307, 0.8071], ["O", 0.4591, 0.8243, 0.6864], ["O", 0.8876, 0.5247, 0.795], ["O", 0.7345, 0.619, 0.3443], ["O", 0.0504, 0.2465, 0.8885], ["O", 0.8886, 0.5211, 0.2359], ["O", 0.8067, 0.3385, 0.9916], ["O", 0.6556, 0.9589, 0.6478], ["O", 0.8554, 0.851, 0.2859], ["Ga", 0.7822, 0.9367, 0.166], ["O", 0.8141, 0.6224, 0.0375], ["Ga", 0.1609, 0.4584, 0.3532], ["Ga", 0.327, 0.9417, 0.0207], ["Ga", 0.9398, 0.7213, 0.0451], ["O", 0.3987, 0.4398, 0.6526], ["O", 0.8291, 0.7214, 0.698], ["O", 0.0203, 0.4627, 0.4285], ["O", 0.8758, 0.2835, 0.5294], ["Ga", 0.3493, 0.7159, 0.4107], ["O", 0.263, 0.1464, 0.2135], ["O", 0.6205, 0.5652, 0.6592], ["O", 0.4808, 0.3236, 0.8128], ["O", 0.8767, 0.874, 0.047], ["O", 0.4262, 0.9057, 0.1492], ["O", 0.2477, 0.7518, 0.539], ["Ga", 0.4673, 0.9566, 0.2943], ["O", 0.5943, 0.4197, 0.4723], ["O", 0.6659, 0.2533, 0.1794], ["O", 0.6206, 0.0983, 0.8345], ["Ga", 0.8848, 0.2409, 0.8969], ["Ga", 0.526, 0.9546, 0.7711], ["O", 0.2492, 0.0811, 0.9799], ["O", 0.0184, 0.117, 0.3795], ["Ga", 0.9966, 0.4386, 0.1541], ["O", 0.8481, 0.9699, 0.7824], ["O", 0.649, 0.9637, 0.0651], ["O", 0.1195, 0.3176, 0.6118], ["O", 0.6703, 0.7542, 0.1859], ["Zn", 0.2812, 0.5907, 0.8873], ["Ga", 0.3607, 0.2337, 0.3161], ["Ga", 0.99, 0.9665, 0.6654], ["O", 0.6265, 0.4969, 0.1286], ["Ga", 0.7041, 0.3082, 0.5128], ["Ga", 0.6522, 0.1228, 0.2839], ["Ga", 0.8214, 0.2209, 0.1225], ["Ga", 0.1174, 0.3824, 0.937], ["O", 0.066, 0.1033, 0.701], ["O", 0.2624, 0.5894, 0.0481], ["O", 0.4501, 0.0744, 0.6775], ["Ga", 0.5338, 0.4741, 0.758], ["Ga", 0.0785, 0.7464, 0.5468], ["O", 0.2099, 0.4463, 0.827], ["O", 0.7213, 0.1841, 0.41], ["Ga", 0.7538, 0.0951, 0.6879], ["O", 0.484, 0.1173, 0.3083], ["O", 0.2284, 0.3263, 0.0417], ["O", 0.0417, 0.8238, 0.7247], ["Zn", 0.5435, 0.8635, 0.5417], ["O", 0.1517, 0.4712, 0.2027], ["Ga", 0.8953, 0.5627, 0.3979], ["Ga", 0.3134, 0.1911, 0.0708], ["O", 0.1864, 0.2939, 0.3547], ["O", 0.0555, 0.6188, 0.6416], ["O", 0.0009, 0.4715, 0.0007], ["Ga", 0.4179, 0.448, 0.4962], ["O", 0.2435, 0.9459, 0.7371], ["O", 0.6352, 0.838, 0.8394], ["Ga", 0.9768, 0.6725, 0.7676], ["Ga", 0.8173, 0.4943, 0.9388], ["Zn", 0.0955, 0.1962, 0.2486], ["O", 0.4774, 0.1882, 0.0529], ["O", 0.0464, 0.9059, 0.5283], ["O", 0.0624, 0.979, 0.9008], ["O", 0.8512, 0.1179, 0.991], ["O", 0.4655, 0.6038, 0.4544], ["O", 0.4048, 0.3609, 0.2277]]}, "run_times": ["r²SCAN and HSE06 on the channel's crystal in our DFT code (8 atoms): 279 s on 16 vCPUs (AMD EPYC).", "melt, quench and vibrations of the glass with PET-MAD, 6 runs (125 atoms): 3,439 to 6,053 s each on 4 vCPUs (AMD EPYC).", "r²SCAN relaxation of the glass in our DFT code, 6 runs (125 atoms): 181 to 2,548 s each on 16 vCPUs (AMD EPYC, Intel Xeon).", "levels of the glass in our DFT code, once with HSE06 and twice with dielectric-dependent PBE0, 6 runs (125 atoms): 420 to 865 s each on 16 vCPUs (AMD EPYC, Intel Xeon).", "melt and quench of the insulator on the channel with PET-MAD, 10 runs (274 atoms): 1,322 to 1,615 s each on 16 vCPUs (AMD EPYC).", "r²SCAN relaxation of the stack in our DFT code, 10 runs (274 atoms): 302 to 954 s each on 16 vCPUs (AMD EPYC, Intel Xeon)."]}